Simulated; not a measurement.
{"series": "on hydroxylated α-Al₂O₃(0001), with 15.3 bridging OH per nm²: first SiL₄ binds at O–H and loses L as HL; and in this step H₂O replaces the grafted group's L with OH, releasing HL", "what_changes": "the ligand L", "about": "These values are gathered from the members' own records, and the series may have further members that aren't given here. A pair of members is compared in the methods that have both. The methods disagree on it if two put it in opposite orders, each by more than any stated margin, and it's otherwise too close to tell if one is within that margin. Signs are counted likewise. A percentage is null where the mean size is within the margin. Agreement between methods doesn't show that they're right.", "quantities": [{"quantity": "the adsorption energy, in eV", "methods_and_checks": ["Plane-wave PAW DFT on slabs in VASP 6.6.1, with no zero-point terms. A learned potential proposed the structures, r²SCAN+rVV10 converged them, and any other method is a single point on those. This sort of step missed our check against measurements. Against 4 measured apparent activation energies, of silanes with silica's OH and of water with Al–CH₃, with zero-point terms added, r²SCAN+rVV10 was off by 0.27 eV on average (31% of their mean size), and too low in 2. On the same structures the error was 0.26 eV (30%) in HSE06-D3(BJ), 0.28 eV (33%) in rev-vdW-DF2, 0.48 eV (56%) in RPBE. Of 5 differences over 0.3 eV between those cases, r²SCAN+rVV10 had the right sign in 3, and was off by 0.45 eV (55%) on average. One reference was measured in supercritical CO₂, and one is our slope through two measured rates. No barrier of a metal precursor, or on a nitride, was checked. As a rough test of energies, one molecule's ligand exchanges in r²SCAN+rVV10 released this share of a whole cycle's measured heat, which includes the film's condensation: 72% for Al₂O₃. These checks, and any counts of repeated searches, are from calculations in our DFT code, another code. On our DFT code's structures for 81 cases, VASP's barriers and energies differed from that code's by a mean 0.016 eV in r²SCAN+rVV10 (1.4% of their mean size), by 0.009 eV or less in HSE06-D3(BJ) and RPBE (under 1%), and by 0.031 eV in rev-vdW-DF2 (3%). In the 38 quickest of 64 cases that were repeated whole, r²SCAN+rVV10's values differed by a median 0.013 eV (1%). But three of those searches ended with another path or site, and had values up to fourfold, or 1.5 eV, apart. RPBE has no dispersion term, so can put a state that dispersion binds, as it does a large adsorbed molecule, far too high. The methods' agreement is therefore also counted without it."], "members": [{"member": "Cl", "note": "Its own record lists a doubt.", "r²SCAN+rVV10": -0.73, "HSE06-D3(BJ)": -0.66, "rev-vdW-DF2": -0.67, "RPBE": -0.24}, {"member": "OEt", "r²SCAN+rVV10": -0.66, "HSE06-D3(BJ)": -0.59, "rev-vdW-DF2": -0.59, "RPBE": -0.16}], "agreement": {"margin": 0.03, "all methods but RPBE": {"on_each_member's_sign": {"agree": 2, "disagree": 0}, "on_each_pair's_order": {"agree": 1, "disagree": 0}}, "all methods": {"on_each_member's_sign": {"agree": 2, "disagree": 0}, "on_each_pair's_order": {"agree": 1, "disagree": 0}}, "HSE06-D3(BJ) against r²SCAN+rVV10": {"on_each_member's_sign": {"agree": 2, "disagree": 0}, "on_each_pair's_order": {"agree": 1, "disagree": 0}, "mean_difference": 0.07, "mean_absolute_difference_as_percent_of_the_mean_size": 10.1, "mean_absolute_difference_in_changes_between_members_as_percent_of_their_mean_size": 0.0}, "rev-vdW-DF2 against r²SCAN+rVV10": {"on_each_member's_sign": {"agree": 2, "disagree": 0}, "on_each_pair's_order": {"agree": 1, "disagree": 0}, "mean_difference": 0.065, "mean_absolute_difference_as_percent_of_the_mean_size": 9.4, "mean_absolute_difference_in_changes_between_members_as_percent_of_their_mean_size": 14.3}, "RPBE against r²SCAN+rVV10": {"on_each_member's_sign": {"agree": 2, "disagree": 0}, "on_each_pair's_order": {"agree": 1, "disagree": 0}, "mean_difference": 0.495, "mean_absolute_difference_as_percent_of_the_mean_size": 71.2, "mean_absolute_difference_in_changes_between_members_as_percent_of_their_mean_size": 14.3}}}, {"quantity": "the reaction energy, in eV", "methods_and_checks": ["Plane-wave PAW DFT on slabs in VASP 6.6.1, with no zero-point terms. A learned potential proposed the structures, r²SCAN+rVV10 converged them, and any other method is a single point on those. This sort of step missed our check against measurements. Against 4 measured apparent activation energies, of silanes with silica's OH and of water with Al–CH₃, with zero-point terms added, r²SCAN+rVV10 was off by 0.27 eV on average (31% of their mean size), and too low in 2. On the same structures the error was 0.26 eV (30%) in HSE06-D3(BJ), 0.28 eV (33%) in rev-vdW-DF2, 0.48 eV (56%) in RPBE. Of 5 differences over 0.3 eV between those cases, r²SCAN+rVV10 had the right sign in 3, and was off by 0.45 eV (55%) on average. One reference was measured in supercritical CO₂, and one is our slope through two measured rates. No barrier of a metal precursor, or on a nitride, was checked. As a rough test of energies, one molecule's ligand exchanges in r²SCAN+rVV10 released this share of a whole cycle's measured heat, which includes the film's condensation: 72% for Al₂O₃. These checks, and any counts of repeated searches, are from calculations in our DFT code, another code. On our DFT code's structures for 81 cases, VASP's barriers and energies differed from that code's by a mean 0.016 eV in r²SCAN+rVV10 (1.4% of their mean size), by 0.009 eV or less in HSE06-D3(BJ) and RPBE (under 1%), and by 0.031 eV in rev-vdW-DF2 (3%). In the 38 quickest of 64 cases that were repeated whole, r²SCAN+rVV10's values differed by a median 0.013 eV (1%). But three of those searches ended with another path or site, and had values up to fourfold, or 1.5 eV, apart. RPBE has no dispersion term, so can put a state that dispersion binds, as it does a large adsorbed molecule, far too high. The methods' agreement is therefore also counted without it."], "members": [{"member": "Cl", "note": "Its own record lists a doubt.", "r²SCAN+rVV10": -0.43, "HSE06-D3(BJ)": -0.33, "rev-vdW-DF2": -0.35, "RPBE": -0.22}, {"member": "OEt", "r²SCAN+rVV10": 0.07, "HSE06-D3(BJ)": 0.08, "rev-vdW-DF2": 0.07, "RPBE": -0.37}], "agreement": {"margin": 0.03, "all methods but RPBE": {"on_each_member's_sign": {"agree": 2, "disagree": 0}, "on_each_pair's_order": {"agree": 1, "disagree": 0}}, "all methods": {"on_each_member's_sign": {"agree": 1, "disagree": 1}, "on_each_pair's_order": {"agree": 0, "disagree": 1}}, "HSE06-D3(BJ) against r²SCAN+rVV10": {"on_each_member's_sign": {"agree": 2, "disagree": 0}, "on_each_pair's_order": {"agree": 1, "disagree": 0}, "mean_difference": 0.055, "mean_absolute_difference_as_percent_of_the_mean_size": 22.0, "mean_absolute_difference_in_changes_between_members_as_percent_of_their_mean_size": 18.0}, "rev-vdW-DF2 against r²SCAN+rVV10": {"on_each_member's_sign": {"agree": 2, "disagree": 0}, "on_each_pair's_order": {"agree": 1, "disagree": 0}, "mean_difference": 0.04, "mean_absolute_difference_as_percent_of_the_mean_size": 16.0, "mean_absolute_difference_in_changes_between_members_as_percent_of_their_mean_size": 16.0}, "RPBE against r²SCAN+rVV10": {"on_each_member's_sign": {"agree": 1, "disagree": 1}, "on_each_pair's_order": {"agree": 0, "disagree": 1}, "mean_difference": -0.115, "mean_absolute_difference_as_percent_of_the_mean_size": 130.0, "mean_absolute_difference_in_changes_between_members_as_percent_of_their_mean_size": 130.0}}}]}